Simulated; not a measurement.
{"material": "amorphous Sn₁₄As₅Se₇₂Te₉", "nominal_atomic_percent": {"As": 5.0, "Se": 72.0, "Sn": 14.0, "Te": 9.0}, "how_its_cells_were_made": "A learned potential (a NEP) cooled 6 melts of about 100 atoms (starting temperature 1200 K) at 0.7 K/ps, under 0.3 GPa, and another, PET-MAD, annealed them. VASP, in r²SCAN+rVV10 without spin, then relaxed each glass's atoms and volume at 0 K. The melts were cooled under a load, which was chosen to bring six trial glasses near their measured densities. So fast a quench leaves more disorder than a real glass has, and the composition may really crystallise or unmix.", "cell": "Number 5 of 6. One cell's values scatter about the glass's.", "atoms_in_the_cell": {"As": 4, "Se": 71, "Sn": 14, "Te": 9}, "structure": {"method": "A learned potential's quench, last relaxed in r²SCAN+rVV10 by our DFT code.", "cubic_cell_side_angstrom": 14.655, "positions_angstrom": {"As": [[14.41, 11.88, 2.23], [9.58, 7.12, 7.04], [9.4, 1.45, 7.09], [13.77, 8.2, 1.15]], "Se": [[1.69, 5.18, 2.61], [8.1, 2.97, 10.79], [3.6, 4.21, 3.63], [14.1, 7.04, 7.32], [14.46, 9.43, 11.96], [2.87, 7.91, 5.44], [0.59, 13.82, 0.96], [8.1, 1.59, 3.56], [5.76, 2.94, 10.94], [14.31, 9.36, 7.06], [13.11, 3.06, 11.02], [10.93, 4.27, 9.18], [2.98, 7.55, 10.12], [2.74, 3.88, 10.37], [8.7, 8.32, 14.32], [5.31, 11.1, 1.27], [2.37, 7.18, 1.55], [0.6, 1.9, 5.53], [6.32, 14.21, 7.85], [7.21, 6.73, 10.56], [2.04, 11.28, 2.77], [4.43, 0.21, 13.14], [0.49, 4.08, 6.44], [13.73, 8.68, 3.52], [9.68, 11.98, 10.35], [7.72, 13.26, 0.58], [10.82, 8.53, 8.55], [9.6, 4.28, 5.2], [6.48, 2.36, 0.23], [8.92, 0.1, 9.03], [5.89, 7.47, 2.66], [8.58, 4.56, 13.29], [14.22, 6.6, 9.63], [14.03, 13.04, 4.29], [11.18, 7.15, 12.48], [8.94, 9.0, 5.7], [9.62, 4.82, 0.7], [2.87, 13.22, 5.89], [7.73, 5.37, 4.26], [8.16, 10.97, 8.87], [9.07, 10.57, 2.66], [11.38, 13.17, 1.3], [12.1, 2.07, 3.22], [11.16, 6.04, 5.46], [3.4, 2.04, 14.14], [14.4, 14.1, 9.97], [11.77, 1.76, 7.06], [0.47, 5.94, 12.95], [10.19, 13.35, 5.55], [4.23, 14.54, 2.84], [4.81, 8.22, 13.4], [4.98, 0.74, 10.87], [6.16, 7.19, 6.58], [12.75, 6.04, 1.53], [2.85, 13.29, 8.21], [11.88, 9.66, 0.76], [0.94, 10.44, 13.71], [6.91, 12.29, 4.74], [12.6, 12.74, 12.71], [5.62, 9.34, 7.56], [12.09, 3.03, 13.15], [5.77, 5.72, 1.07], [4.01, 2.32, 7.43], [4.98, 5.47, 7.61], [5.47, 10.01, 12.04], [6.18, 12.22, 9.17], [10.73, 0.56, 10.54], [11.68, 12.43, 7.08], [1.04, 1.87, 13.85], [9.62, 10.44, 12.16], [3.55, 5.78, 11.57]], "Sn": [[12.74, 5.46, 13.71], [5.21, 14.18, 5.32], [6.48, 0.43, 1.9], [7.03, 6.73, 13.23], [1.64, 8.82, 3.39], [12.09, 10.1, 12.9], [5.42, 8.42, 9.98], [7.61, 3.89, 2.04], [12.23, 14.44, 8.65], [11.81, 14.17, 3.63], [11.66, 6.62, 10.01], [0.78, 3.6, 11.97], [7.19, 9.35, 1.41], [3.07, 4.37, 6.18]], "Te": [[10.12, 8.39, 3.49], [0.4, 12.98, 13.22], [14.62, 2.15, 3.07], [9.76, 0.07, 0.17], [1.56, 0.76, 8.74], [5.23, 10.7, 3.79], [8.52, 3.85, 8.37], [2.21, 9.61, 7.2], [6.04, 2.22, 5.67]]}}, "density": {"method": "The volume that VASP's r²SCAN+rVV10 gave after the learned potential's quench.", "known_error": "It was about 4% under the measured density in 32 chalcogenide glasses and films.", "g_per_cm3": 4.6}, "thermal_conductivity": {"method": "Calculated by the harmonic theory of Allen and Feldman, in r²SCAN+rVV10 without spin, by our plane-wave PAW DFT code. That relaxed the cell's atoms again at its volume, to 0.003 eV/Å, and found its force constants by perturbation theory, at 300 eV and Γ. They were interpolated to 4×4×4 wavevectors, with the long-ranged forces of the Born charges. A mode's diffusivity sums its couplings to the others by the heat flux, and we gave that sum's delta function a Gaussian's standard deviation of 0.34 meV, which is four spacings of the lower half of the modes. The modes have Bose–Einstein statistics, and the structure is frozen at every temperature. Anharmonicity, the long free paths of sound waves, any electrons' heat and a film's interfaces are left out.", "known_error": "It usually reads low, and it failed its check on changes. For about 35 chalcogenide glasses and films at room temperature, it gave a median of about 0.75 of the measured value, and 0.6 to 1.15 for eight in ten. Most bulk selenides read about 0.7, as did Ge₂Sb₂Te₅, the best-measured film, while one laboratory's films and two Te-rich glasses mostly read high. It followed the changes among bulk Ge–Ga–Se glasses, but among like tellurides it did worse than assuming none. Other temperatures are unchecked, and many such glasses soften or crystallise below 600 K.", "at_300_k_w_per_m_k": 0.129, "along_x_y_and_z_at_300_k_w_per_m_k": [0.135, 0.127, 0.127], "by_temperature_w_per_m_k": {"100 K": 0.119, "150 K": 0.125, "200 K": 0.127, "250 K": 0.129, "300 K": 0.129, "400 K": 0.13, "500 K": 0.131, "600 K": 0.131}}, "dielectric_response": {"method": "Perturbation theory in r²SCAN+rVV10 by our DFT code, on one shifted k-point, with the ions' part from the harmonic modes at Γ. One soft mode can dominate that part in a cell.", "known_error": "These weren't checked against measurements, and defect levels in a quenched cell's gap can inflate them. In 99 chalcogenide cells the electronic constant was a median 6% above that of a method in VASP, and the static one 9%.", "electronic_dielectric_constant": 8.27, "static_dielectric_constant": 12.8, "mean_born_charges_e": {"As": 1.77, "Se": -0.79, "Sn": 2.98, "Te": 0.84}}, "run_times": ["r²SCAN+rVV10 relaxation, perturbation theory with a field and Allen–Feldman sums in our DFT code (98 atoms): 1,193 s on 16 vCPUs (AMD EPYC)."]}